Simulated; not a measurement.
{"formula": "HfRhIn", "space_group": "P-62m", "property": "electric field gradients and quadrupole couplings", "method": {"name": "r²SCAN", "program": "dft", "known_error": "In our tests on 74 crystals, none a known magnet or with a U, 83 quadrupole couplings lay typically 10% from the measured ones, but small ones can be far off, and in four salts with nearly degenerate d orbitals Fe's Mössbauer splittings were mostly 1.6 to 3 times too large."}, "notes": ["The gradients are for atoms at rest. Vzz is the tensor's principal value of largest size. A coupling is the size of eQVzz/h, for the isotope's tabulated quadrupole moment Q (Stone, IAEA, INDC(NDS)-0833, 2021). A site's number counts its element's sites in the structure's order.", "Spin–orbit coupling is left out, which can move the gradients at and beside Hf and In. In our tests it moved some heavy elements' by next to nothing, and Bi's in Bi₂Se₃ by over half.", "The gradients are those of the magnetic state, whose order, uneven filling of the orbitals or slight distortion can give a site a gradient or an asymmetry that the structure's symmetry forbids. Where it makes a site's atoms differ, the largest is given. An NQR line leaves out the hyperfine field of that order, which would split it."], "caution": "Some of these results are doubtful; see the notes after them.", "structure": {"cell": {"a": 7.636, "c": 3.28}, "sites": [["Hf", "3f", 0.3903, 0, 0], ["Rh", "1a", 0, 0, 0], ["Rh", "2d", "1/3", "2/3", 0.5], ["In", "3g", 0.7218, 0, 0.5]], "relaxed_in": "r²SCAN", "starting_structure": "a guess, made by putting other elements into a known structure and scaling its cell"}, "values": {"sites": {"Hf": {"Vzz_1e21_V_per_m2": 7.39, "asymmetry": 0.87, "isotope": "177Hf", "quadrupole_coupling_size_MHz": 602, "highest_NQR_line_MHz": 119}, "Rh1": {"Vzz_1e21_V_per_m2": 12.4, "asymmetry": 0.0}, "Rh2": {"Vzz_1e21_V_per_m2": 13.7, "asymmetry": 0.0}, "In": {"Vzz_1e21_V_per_m2": 10.5, "asymmetry": 0.16, "Vzz_axis": "along c", "isotope": "115In", "quadrupole_coupling_size_MHz": 196, "highest_NQR_line_MHz": 32.5}}}, "ground_state": {"method": "r²SCAN", "program": "dft", "energy_above_hull_meV_per_atom": 46, "magnetic_order": "ferromagnetic", "kind_of_order_is_decided_in_this_method": false}, "notes_on_the_results": {"notes": ["By Löwdin's projections, In's p orbital along the axis of Vzz holds 0.73 electrons, and the two across it 0.88 each on average. These counts move charge from anions to cations, so they compare only between sites with like neighbours, and to about 0.03 electron. In our tests an imbalance of under 0.2 electron followed the gradient poorly.", "At Hf, Rh1 and Rh2, a coarser mesh of k-points may change the gradient by up to a quarter, or by 0.04 × 10²¹ V/m² where it is small.", "Where the asymmetry is near 1, Vzz's sign and axis say little.", "The remaining notes are on the crystal's structure and ground state.", "The crystal's relaxation moved far from the starting structure.", "The magnetic order is undecided, since the lowest states are too close to rank with confidence. DFT often gives a metal weak moments that the real one lacks, so this one's may not be real."]}, "run_times": {"this_property": ["r²SCAN single point with electric field gradients, 2 runs (9 atoms, spin-polarised): 67 s (1,539 k-points) and 84 s (3,025 k-points) on 16 vCPUs (AMD EPYC).", "r²SCAN single point (9 atoms, 720 k-points, spin-polarised): 3.8 min on 4 vCPUs (Intel Xeon).", "Together these used 55 vCPU-minutes."]}}